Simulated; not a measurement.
{"property": "how strain changes a hop's barrier", "host": "wurtzite AlN", "formula": "AlN", "defect": "an interstitial Pd", "symbol": "Pd_i", "method": "Plane-wave PAW DFT, in a supercell of 160 sites with one k-point away from Γ, Gaussian smearing of 0.01 eV and no symmetry, at 0 K and without vibrations, dispersion or spin–orbit coupling. The starts are the lowest form and the highest saddle of the lowest path for long-range travel that a search with elastic bands had found in r²SCAN, without strain and with an older build. r²SCAN relaxed the atoms to 0.005 eV/Å without strain, and to 0.01 at each strain of the series. The saddle, to twice those forces, came from a minimum-mode search that tested its curvature and order once but not its ends, and was mostly followed by relaxations across that mode and our own Newton steps along it. HSE06 and PBEsol each moved the atoms again, without strain. Each method has its own lattice and elastic constants, and its cutoff's middle is 570 eV in r²SCAN, 510 eV in HSE06 and 510 eV in PBEsol. Each relaxed cell was searched for lower electronic states. A strained one starts from the unstrained structure and magnetic order, so another form may come lower under strain. Dipoles come from the stress less the perfect supercell's, averaged over the defect's own symmetry.", "known_error": "This kind missed its check against measurements. The main methods missed five measured migration volumes, all small, by 93% of their mean size on average. Only one was in a host with a gap, germanium, where r²SCAN has the right sign but over twice the size. No saddle's anisotropy was checked. A migration volume can depend on the supercell's size, mostly in oxides and Ge. In r²SCAN a larger supercell changed 13 of 77 migration volumes by over 10% and 0.5 Å³, with a median of 19% among those. Ten of them were among the 32 in oxides, and two among the five in Ge.", "definitions": "Strain and stress are positive in tension. The conventional cell's a lies along x and its b in the plane of x and y, and tensors are listed as xx, yy, zz, yz, xz and xy. The elastic dipole is minus the formation energy's slope in the strain, with the atoms' chemical potentials fixed. The relaxation volume is that energy's slope in the pressure, where 1 Å³ is 6.24 meV/GPa. It's the crystal's change of volume at a fixed number of sites. An atom's listed neighbours are only its nearest, and may leave out bonds that are over about a tenth longer. The barrier is the saddle's energy over the lowest form's, which needn't lie beside it, and leaves out the defect's formation. The migration dipole is the saddle's less the mean over the lowest form's orientations, and a positive migration volume means that pressure raises the barrier. Under biaxial strain the crystal is a film on the named plane with a free face, and under uniaxial stress a bar along the named direction with free sides, both by linear elasticity. Slopes are for the printed orientation under each equivalent plane or direction. The series takes at each sign the one that lowers the energy most, as if the defect could turn, and does so for the form and the saddle separately, so it gives the easiest copy of this hop, which needn't be enough for long-range travel. The barrier's slopes hold only while a strain splits the lowest form's orientations by less than kT.", "notes": ["This charge needn't be the stable one at a given Fermi level.", "Without strain, one such path runs only within one plane, or any equivalent one, and the search found none as low that spreads further."], "host_crystal": {"space_group": "P6_3mc", "a_b_c_Å": {"r²SCAN": [3.107, 3.107, 4.979], "HSE06": [3.105, 3.105, 4.968], "PBEsol": [3.113, 3.113, 4.982]}, "volume_per_atom_Å3": {"r²SCAN": 10.41, "HSE06": 10.37, "PBEsol": 10.45}, "bulk_modulus_GPa": {"r²SCAN": 210, "HSE06": 212, "PBEsol": 200}, "elastic_constants_in_r²SCAN_GPa": {"C11": 407, "C12": 137, "C13": 105, "C33": 383, "C44": 123, "C66": 135}, "band_gap_eV": {"r²SCAN": 4.91, "HSE06": 5.62, "PBEsol": 4.11}, "gap_under_pressure_meV_per_GPa": {"r²SCAN": 42.1, "HSE06": 43.7, "PBEsol": 41.2}}, "lowest_form": {"charge": 0, "net_spin_μB": 0, "structure_in_r²SCAN": {"point_group_within_0.1_Å": "m", "in_words": "One Pd lies between the sites, with 1 N at 2.04 Å, 1 Al at 2.16 Å, 2 N at 2.33 to 2.34 Å, 2 Al at 2.39 to 2.40 Å and 2 Al at 2.56 Å. One Al lies between the sites, with 4 N at 1.82 to 2.00 Å, 1 Pd at 2.16 Å and 3 Al at 2.50 to 2.59 Å. A site of Al, which in the perfect crystal has 4 neighbours at a mean 1.89 Å, is empty, with 3 N at 2.02 to 2.10 Å and 1 N at 2.73 Å from its middle. The host's other largest moves are N by 0.83 Å.", "nearest_atoms_Å": ["Al 0.00 -0.38 -0.96", "Pd 0.00 0.63 0.94", "N 0.00 -2.19 -0.76", "N 1.62 0.67 -0.74", "N -1.62 0.68 -0.74", "N 0.00 -0.28 -2.96", "N 0.00 -0.31 2.75", "Al -1.63 0.67 2.69", "Al 1.63 0.66 2.69", "Al 0.01 -2.23 -2.64", "Al 1.55 2.45 0.03", "Al -1.55 2.45 0.03", "Al 1.67 0.72 -2.61", "Al -1.66 0.72 -2.61"]}, "Bader_charges_and_volumes_in_r²SCAN": "Pd -0.56 e and 17.3 Å³; Al +2.48 e and 3.4 Å³; the perfect host's Al +2.50 e and 3.7 Å³; the perfect host's N -2.50 e and 17.1 Å³", "elastic_dipole_eV": {"r²SCAN": [20.1, 23.4, 24.2, 2.4, 0.0, 0.0], "HSE06": [20.0, 23.1, 23.9, 2.2, 0.0, 0.0], "PBEsol": [18.9, 22.1, 22.2, 2.4, 0.0, 0.0]}, "relaxation_volume_Å3": {"r²SCAN": 17.3, "HSE06": 16.9, "PBEsol": 16.9}}, "saddle": {"charge": 0, "net_spin_μB": 0, "structure_in_r²SCAN": {"point_group_within_0.1_Å": "m", "in_words": "One Pd lies between the sites, with 3 N at 2.14 to 2.21 Å, 3 Al at 2.25 to 2.27 Å and 3 Al at 2.66 to 2.81 Å. One Al has 3 N at 1.81 to 1.94 Å and 1 Pd at 2.25 Å, and lies 0.66 Å from a site of Al, which in the perfect crystal has 4 neighbours at a mean 1.89 Å. The host's other largest moves are Al by 0.67 Å, N by 0.54 Å, N by 0.54 Å and Al by 0.36 Å.", "nearest_atoms_Å": ["Al -0.47 0.67 -0.78", "Pd 0.47 -0.67 0.78", "N -2.06 1.53 -0.79", "N 1.16 1.57 -0.86", "N -0.55 -1.26 -1.00", "N 1.07 -2.13 2.31", "N -0.49 0.59 2.32", "Al 1.15 -2.15 -0.78", "Al -0.58 -1.27 2.70", "Al 2.63 0.58 -0.13", "Al 2.64 -1.20 2.47", "Al 1.09 1.49 2.48"]}, "Bader_charges_and_volumes_in_r²SCAN": "Pd -0.61 e and 17.2 Å³; Al +2.46 e and 3.8 Å³", "elastic_dipole_eV": {"r²SCAN": [24.1, 24.6, 31.0, -1.5, -2.6, -0.5], "HSE06": [24.1, 24.6, 29.9, -1.5, -2.6, -0.5], "PBEsol": [22.9, 23.6, 28.1, -1.5, -2.7, -0.6]}, "relaxation_volume_Å3": {"r²SCAN": 20.5, "HSE06": 20.0, "PBEsol": 20.1}}, "hop": {"largest_moves_between_its_ends": "Pd by (-0.8, 1.4, 0.0) Å, Al by (-0.1, 0.1, -1.0) Å and Al by (0.0, 0.1, 1.0) Å", "barrier_eV": {"r²SCAN": 1.12, "HSE06": 1.13, "PBEsol": 1.05}, "migration_dipole_eV": {"r²SCAN": [2.3, 2.9, 6.7, -1.5, -2.6, -0.5], "HSE06": [2.6, 3.1, 6.1, -1.5, -2.6, -0.5], "PBEsol": [2.4, 3.1, 5.9, -1.5, -2.7, -0.6]}, "migration_volume_Å3": {"r²SCAN": 3.2, "HSE06": 3.1, "PBEsol": 3.1}, "slopes_of_the_barrier": {"meV_per_%_of_biaxial_strain": {"(0 0 1)": {"r²SCAN": -15, "HSE06": -22, "PBEsol": -20}}, "meV_per_%_of_strain_under_uniaxial_stress": {"[1 0 0], [1 1 0]": {"r²SCAN": -2, "HSE06": -4, "PBEsol": -2}, "[0 1 0]": {"r²SCAN": -13, "HSE06": -15, "PBEsol": -16}}}, "classical_rates_with_an_assumed_prefactor_of_1e13_per_s": {"at_400_°C": {"log10_of_hops_per_s": {"r²SCAN": 4.6, "HSE06": 4.6, "PBEsol": 5.1}, "factor_at_1_GPa_of_pressure": {"r²SCAN": 0.71, "HSE06": 0.72, "PBEsol": 0.71}, "range_of_the_methods_in_decades": 0.6}, "at_1000_°C": {"log10_of_hops_per_s": {"r²SCAN": 8.6, "HSE06": 8.5, "PBEsol": 8.8}, "factor_at_1_GPa_of_pressure": {"r²SCAN": 0.83, "HSE06": 0.84, "PBEsol": 0.84}, "range_of_the_methods_in_decades": 0.3}}}, "agreement_of_the_methods": "Each of the defect's volumes and slopes has 3 methods. Of the 5 that aren't close to zero, they agree on every sign, and their range is a median 4% of the largest size.", "series_in_r²SCAN": {"hydrostatic_pressure": {"volume_change_%": [-1.5, 0.0, 1.5], "pressure_GPa": [3.24, 0.0, -3.05], "lowest_form": {"change_in_formation_energy_meV": [345, 0, -335], "mean_distance_from_Pd_to_its_1_nearest_N_Å": [2.032, 2.04, 2.047]}, "saddle": {"change_in_formation_energy_meV": [408, 0, -398], "mean_distance_from_Pd_to_its_3_nearest_N_Å": [2.177, 2.184, 2.192]}, "barrier_eV": [1.18, 1.118, 1.055]}, "biaxial_strain_on_(0 0 1)": {"strain_%": [-2.0, -1.0, 0.0, 1.0, 2.0], "stress_GPa": [-10.58, -5.08, 0.0, 4.68, 8.97], "volume_change_per_unit_strain": 1.45, "lowest_form": {"change_in_formation_energy_meV": [575, 295, 0, -307, -625], "mean_distance_from_Pd_to_its_1_nearest_N_Å": [2.025, 2.032, 2.04, 2.047, 2.055]}, "saddle": {"change_in_formation_energy_meV": [565, 300, 0, -331, -688], "mean_distance_from_Pd_to_its_3_nearest_N_Å": [2.147, 2.166, 2.184, 2.202, 2.219]}, "barrier_eV": [1.108, 1.124, 1.118, 1.095, 1.055]}, "uniaxial_stress_along_[1 0 0]_unless_another_is_named": {"strain_%": [-1.0, 0.0, 1.0], "stress_GPa": [-3.56, 0.0, 3.39], "volume_change_per_unit_strain": 0.52, "lowest_form": {"direction": ["[1 0 0]", null, "[1 1 0]"], "change_in_formation_energy_meV": [82, 0, -124], "mean_distance_from_Pd_to_its_1_nearest_N_Å": [2.041, 2.04, 2.043]}, "saddle": {"direction": ["[1 0 0]", null, "[0 1 0]"], "change_in_formation_energy_meV": [100, 0, -123], "mean_distance_from_Pd_to_its_3_nearest_N_Å": [2.178, 2.184, 2.191]}, "barrier_eV": [1.136, 1.118, 1.119]}}, "run_times": ["r²SCAN relaxation and search for lower states of the perfect supercell, in the DFT code (160 atoms): 79 s on 8 vCPUs (AMD EPYC).", "r²SCAN relaxation and search for lower states, in the DFT code (161 atoms): 157 s on 8 vCPUs (Intel Xeon).", "r²SCAN relaxations and searches for lower states under strain of the perfect supercell, in the DFT code, 5 runs (160 atoms): 119 to 241 s each on 8 vCPUs (AMD EPYC).", "r²SCAN relaxations and searches for lower states under strain, in the DFT code (161 atoms): 781 s on 8 vCPUs (AMD EPYC).", "r²SCAN saddle search and search for lower states, in the DFT code (161 atoms): 423 s on 8 vCPUs (AMD EPYC).", "r²SCAN saddle searches and searches for lower states under strain, in the DFT code (161 atoms): 763 s on 8 vCPUs (AMD EPYC).", "HSE06 relaxation and search for lower states of the perfect supercell, in the DFT code (160 atoms): 27 s on one H200.", "HSE06 relaxation and search for lower states, in the DFT code (161 atoms): 23 s on one H200.", "HSE06 saddle search and search for lower states, in the DFT code (161 atoms): 33 s on one H200.", "PBEsol relaxation and search for lower states of the perfect supercell, in the DFT code (160 atoms): 36 s on 8 vCPUs (AMD EPYC).", "PBEsol relaxation and search for lower states, in the DFT code (161 atoms): 59 s on 8 vCPUs (AMD EPYC).", "PBEsol saddle search and search for lower states, in the DFT code (161 atoms): 76 s on 8 vCPUs (Intel Xeon)."]}